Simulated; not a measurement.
{"material": "amorphous Ge₈S₆₅Te₂₇", "nominal_atomic_percent": {"Ge": 8.0, "S": 65.0, "Te": 27.0}, "how_its_cells_were_made": "A learned potential (a NEP) cooled 6 melts of about 100 atoms (starting temperature 1200 K) at 0.7 K/ps, under 0.3 GPa, and another, PET-MAD, annealed them. VASP, in r²SCAN+rVV10 without spin, then relaxed each glass's atoms and volume at 0 K. The melts were cooled under a load, which was chosen to bring six trial glasses near their measured densities. So fast a quench leaves more disorder than a real glass has, and the composition may really crystallise or unmix.", "cells": 6, "density": {"method": "The volume that VASP's r²SCAN+rVV10 gave after the learned potential's quench.", "known_error": "It was about 4% under the measured density in 32 chalcogenide glasses and films.", "g_per_cm3": 3.44}, "thermal_conductivity": {"method": "Calculated by the harmonic theory of Allen and Feldman, in r²SCAN+rVV10 without spin, by our plane-wave PAW DFT code. That relaxed each cell's atoms again at its volume, to 0.003 eV/Å, and found its force constants by perturbation theory, at 300 eV and Γ. They were interpolated to 4×4×4 wavevectors, with the long-ranged forces of the Born charges. Those forces are left out in cells 1, 4 and 5, where the filled and empty levels at that k-point, which may be a defect's, lie within 0.5 eV, and the levels there are smeared by 0.05 eV. A mode's diffusivity sums its couplings to the others by the heat flux, and we gave that sum's delta function a Gaussian's standard deviation of 0.47 to 0.49 meV, which is four spacings of the lower half of the modes. The modes have Bose–Einstein statistics, and the structure is frozen at every temperature. Anharmonicity, the long free paths of sound waves, any electrons' heat and a film's interfaces are left out.", "known_error": "It usually reads low, and it failed its check on changes. For about 35 chalcogenide glasses and films at room temperature, it gave a median of about 0.75 of the measured value, and 0.6 to 1.15 for eight in ten. Most bulk selenides read about 0.7, as did Ge₂Sb₂Te₅, the best-measured film, while one laboratory's films and two Te-rich glasses mostly read high. It followed the changes among bulk Ge–Ga–Se glasses, but among like tellurides it did worse than assuming none. Other temperatures are unchecked, and many such glasses soften or crystallise below 600 K.", "numerical_tests": "In tests on about ten chalcogenide cells, another k-point moved the value at 300 K by up to 4%, and the recommended 500 eV by about 1% at most. Leaving out the Born charges' forces lowered it by 2 to 6%. VASP's force constants, with our own sum, gave 7% more in one cell. Twice the atoms moved GeSe₂'s by −1 ± 3%.", "cautions": ["Some of these results are doubtful; see the notes after them."], "at_300_k_w_per_m_k": 0.139, "its_standard_error_over_the_cells": 0.005, "by_cell_at_300_k_w_per_m_k": {"1": 0.123, "2": 0.147, "3": 0.143, "4": 0.157, "5": 0.14, "6": 0.125}, "thermal_diffusivity_at_300_k_mm2_per_s": 0.109, "by_temperature_w_per_m_k": {"100 K": 0.126, "150 K": 0.133, "200 K": 0.136, "250 K": 0.138, "300 K": 0.139, "400 K": 0.14, "500 K": 0.141, "600 K": 0.141}, "notes_on_the_results": {"cautions": ["In cells 1, 3 and 4, some interpolated modes away from Γ are imaginary, and are left out."]}}, "minimum_thermal_conductivity": {"method": "Cahill and Pohl's formula, for comparison, with the speeds of sound from Voigt's averages of VASP's r²SCAN+rVV10 elastic constants. For those a learned potential proposed how the ions follow a strain.", "known_error": "It reads high. For about 35 chalcogenides, the value at 300 K was a median 1.3 times the measured one, and 1.1 to 2.1 for eight in ten. Such cells' Young's moduli average about 14% under the measured ones, so the speeds are probably a little low.", "longitudinal_and_transverse_speeds_km_per_s": [2.34, 1.23], "at_300_k_w_per_m_k": 0.28, "at_high_temperature_w_per_m_k": 0.28}, "thermodynamics": {"method": "Our harmonic sums over the same r²SCAN+rVV10 modes of our DFT code, at constant volume.", "known_error": "They weren't checked against measurements. They leave out anharmonicity, expansion, the glass transition and the configurational entropy.", "heat_capacity_j_per_g_k": {"100 K": 0.247, "150 K": 0.303, "200 K": 0.337, "250 K": 0.358, "300 K": 0.371, "400 K": 0.386, "500 K": 0.394, "600 K": 0.398}, "vibrational_entropy_at_300_k_j_per_k_and_mole_of_atoms": 37.3, "zero_point_energy_mev_per_atom": 35.0}, "vibrations": {"method": "Our sums over the same harmonic r²SCAN+rVV10 modes and Allen–Feldman diffusivities of our DFT code, with the cells pooled. A participation ratio is 1 where all atoms share a mode's energy equally.", "known_error": "They weren't checked against measurements. In four cells of various glasses, VASP's wavenumbers agreed within about 5 cm⁻¹ (root mean square). So small a cell describes the lowest band poorly, and overstates a localised mode's participation ratio.", "columns": ["per cent of the modes", "their mean diffusivity in mm²/s", "per cent of the conductivity at 300 K", "their mean participation ratio at Γ", "per cent of the infrared intensity at Γ, by the Born charges of cells 2, 3 and 6"], "by_wavenumber_per_cm": {"0 to 50": [15.5, 0.306, 47.7, 0.34, 1.7], "50 to 100": [20.7, 0.157, 32.4, 0.37, 6.0], "100 to 150": [15.2, 0.075, 11.3, 0.28, 8.5], "150 to 200": [11.6, 0.043, 4.7, 0.17, 14.0], "200 to 250": [5.1, 0.016, 0.8, 0.09, 7.1], "250 to 300": [6.4, 0.019, 1.1, 0.05, 12.6], "300 to 350": [8.0, 0.013, 0.9, 0.06, 13.5], "350 to 400": [7.1, 0.015, 0.8, 0.08, 23.8], "400 to 450": [4.5, 0.008, 0.2, 0.05, 8.9], "450 to 500": [4.6, 0.001, 0.0, 0.03, 2.0], "500 to 550": [1.2, 0.001, 0.0, 0.02, 1.7], "550 to 600": [0.1, 0.0, 0.0, 0.02, 0.1]}}, "dielectric_response": {"method": "Perturbation theory in r²SCAN+rVV10 by our DFT code, on one shifted k-point, with the ions' part from the harmonic modes at Γ. One soft mode can dominate that part in a cell, so these are medians over cells 2, 3 and 6.", "known_error": "These weren't checked against measurements, and defect levels in a quenched cell's gap can inflate them. In 99 chalcogenide cells the electronic constant was a median 6% above that of a method in VASP, and the static one 9%. In cells 2 and 6, the program warned that the k-points may be too few for this response.", "electronic_dielectric_constant": 7.48, "static_dielectric_constant": 12.5, "mean_born_charges_e": {"Ge": 2.75, "S": -0.78, "Te": 1.03}}, "run_times": ["r²SCAN+rVV10 relaxation, perturbation theory and Allen–Feldman sums in our DFT code, 3 runs (100 atoms): 633 to 851 s each on 16 vCPUs (AMD EPYC).", "r²SCAN+rVV10 relaxation, perturbation theory with a field and Allen–Feldman sums in our DFT code, 3 runs (100 atoms): 676 to 946 s each on 16 vCPUs (AMD EPYC)."]}